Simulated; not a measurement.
{"formula": "V6Ga5", "space_group": "P6_3/mmc", "property": "barrier to an atom's migration", "of": {"atom": "V", "mechanism": "interstitial", "path": "the easiest"}, "method": {"name": "r²SCAN in a supercell, on paths from nudged elastic bands in the learned potential PET-OMat", "program": "The DFT code, with UPET 0.3.1 and ASE 3.30 for the paths", "known_error": ""}, "notes": ["The barrier is the least energy, above the lowest form of one isolated interstitial, at which the hops that were found join into an endless path. The energy to make the interstitial, its binding to other defects, and zero-point motion are left out.", "The supercell has 66 atoms and repeats every 9.9 Å, with the crystal's lattice held. The interstitial is neutral, since the crystal is a metal.", "The potential's own figures, the hops' lengths and the size corrections come from structures that the learned potential PET-OMat relaxed and DFT didn't. The potential was trained on PBE.", "Each energy has its own size correction, for the strain between the defect and its periodic copies, which the potential finds in a cell of 264 atoms.", "For such a defect a potential can be much farther from DFT than for a simple ion in a salt. PET-OMat takes no spins as input, and learned mostly from parallel ones.", "The search follows a limited number of forms and hops, and can miss a lower path.", "Fixed settings of the search for hops, unless a run says otherwise: BFGS relaxes the defect's forms to 0.015 eV/Å or for 150 steps, whichever comes first. Each hop is first relaxed halfway along, in up to 5 of the roomiest ways past the atoms in between. Only hops that may bear on a barrier, and a few more, get a band, by one of those ways. Another way gets one only if its middle lies below that band's top, so a lower way can be missed. A band starts with 5 to 9 images between its ends, and has springs of 1 eV/Å² and the improved tangent. FIRE moves it to 0.3 eV/Å or for 25 steps, and then, with its top image climbing and looser limits for the others, to 0.04 eV/Å or for 80 steps. A band that passes a resting place is split there. A top image that hasn't settled is then moved on its own, by BFGS. A hop is given up if its ends relax to other places, if over 0.12 eV/Å is left on its top image, or if an atom jumps over 2.2 Å between images. In a larger cell BFGS relaxes each form and saddle to 0.01 eV/Å or for 110 steps, with a saddle kept from moving along its unstable mode, or along its band if none is found. It counts as lost there if its fastest atom's distance to one of its 4 nearest neighbours changes by over 0.3 Å. Any band still running 120 minutes into the search is stopped, and so is any relaxation at 180 minutes.", "Fixed settings of the denser bands in PET-OMat: up to 12 hops that still have no saddle, and may decide the easiest path or the barrier that was asked for, get such bands from two starts, and keep the lower. Those have 7 to 35 images between their ends, whatever number the run has set, and springs of 5 eV/Å². FIRE moves them whole for up to 250 steps, and only then do their top images climb, by BFGS. They are given up 220 minutes into the search, and in this potential the search's other two limits on time are 180 minutes longer than usual.", "Fixed settings of DFT's correction of a hop: it takes up to 10 quasi-Newton steps, which start from the potential's force constants and move no atom over 0.2 Å. They end once the next is predicted to change the energy by under 0.02 eV, or 0.06 after the last that is allowed, and that change is added. A saddle whose first forces reach 0.15 eV/Å (rms) is also tested by a step off it, if any step is left.", "The remaining notes are on the crystal's structure and ground state.", "r²SCAN can give a metal moments that are too large, or that the real one lacks, and can choose the wrong order."], "caution": "The crystal's structure or ground state is in some doubt; see the notes after the results.", "values": {"barrier_eV": 2.24, "path_crosses_the_crystal": "in all three directions", "hops_calculated_in_DFT": [{"between": "form A and form A", "atoms_move_by_Å": [2.96, 2.58], "saddle_above_the_lowest_form_eV": 2.24}, {"between": "form A and form A", "atoms_move_by_Å": [2.96, 2.96], "saddle_above_the_lowest_form_eV": 2.24}, {"between": "form A and form A", "atoms_move_by_Å": [2.58, 2.58], "saddle_above_the_lowest_form_eV": 2.24}], "neighbours_of_the_atom_that_moves_farthest": {"at_the_limiting_saddle": "4 V at 2.37 to 2.64 Å and 3 Ga at 2.41 to 2.45 Å", "nearest_other_atom_there": "V at 3.05 Å"}, "size_correction_in_the_barrier_eV": -0.2, "by_the_learned_potential_alone": {"barrier_eV": 1.92, "energies_along_the_limiting_hop_without_size_correction_eV": [0.0, 0.1, 0.53, 1.66, 2.14, 2.14, 1.61, 0.57, 0.0], "limiting_hop_bows_by_Å": 0.8}}, "structure": {"cell": {"a": 8.443, "c": 5.105}, "sites": [["V", "6g", 0.5, 0, 0], ["V", "6h", 0.1565, 0.313, 0.25], ["Ga", "2a", 0, 0, 0], ["Ga", "2c", "1/3", "2/3", 0.25], ["Ga", "6h", 0.7964, 0.5928, 0.25]], "relaxed_in": "r²SCAN", "starting_structure": "a calculated one from the Materials Project"}, "ground_state": {"method": "r²SCAN", "program": "dft", "energy_above_hull_meV_per_atom": 32, "magnetic_order": "ferrimagnetic", "kind_of_order_is_decided_in_this_method": false}, "notes_on_the_results": {"notes": ["As the potential relaxes it, without DFT, the interstitial can rest in several forms. Form A is at (0.67, 0.33, 0.17), with 4 Ga at 2.43 to 2.53 Å and 6 V at 2.51 to 2.90 Å. Form B, which is 0.71 eV higher, is at (0.32, 0.16, 0.20), with 3 Ga at 2.44 to 2.80 Å and 6 V at 2.44 to 2.63 Å (1 atom of Ga has moved 1.8 Å).", "The supercell's net moment is 2.4 μB with the interstitial at rest, and 0.8 at the saddle, where the moving V has 0.8. Each was started from one pattern of spins, and other states of the spins or orbitals, which weren't searched, could shift the barrier. Hops that differ only in the spins of their two sites count as one, so another of them may be lower.", "On the potential's interstitial and saddle, r²SCAN found forces of 0.12 eV/Å (rms). Relaxing them in r²SCAN moved atoms by up to 0.13 Å. That took 1 step for the interstitial and 3 steps for the saddle.", "Of 17 candidate hops, the potential has a finished band for 8. With no correction for the cell's size, it has the limiting hop's top at 2.14 eV. The lowest hops that this calculation left to the potential are one from form A to form A, of 0.83 Å along c, with its top at 0.13 eV; one from form B to form B, in which 2 atoms move, but not in step, by 2.82 and 2.29 Å, at 2.73 eV; one from form B to form B, in which 2 atoms move together, by 2.36 and 2.34 Å, at 2.76 eV. Those with no finished band include one from form A to form B, of 2.50 Å, whose roughly relaxed middle lies at 2.93 eV.", "In the supercell the potential has 2.12 eV for the saddle that limits its own easiest path, and on the same structures, with no atom moved, a second potential, MACE-MPA-0, has 1.94 eV.", "The remaining notes are on the crystal's structure and ground state.", "The magnetic order is undecided, since the lowest states are too close to rank with confidence.", "In its magnetic order, a distortion shifts atoms by up to 0.01 Å, which is averaged out in the structure that is given."]}, "run_times": {"this_property": ["The learned potential PET-OMat, relaxations and nudged elastic bands for an interstitial's hops, then single points of the smaller cell in MACE-MPA-0 (67 atoms, at least 8 paths, minima and saddles relaxed again with 265 atoms): 99 min on 16 vCPUs (AMD EPYC).", "The learned potential PET-OMat, finite-difference Hessian to precondition DFT's steps, 4 runs (67 atoms): 33 to 40 s each on 4 vCPUs (AMD EPYC), summing to 2.4 min.", "r²SCAN single point, 10 runs (67 atoms, 80 k-points, spin-polarised): 3.9 to 25 min each on 16 vCPUs, summing to 2.5 h.", "Together these used 67 vCPU-hours."]}}